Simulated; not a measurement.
{"formula": "CsHgAuSe2", "space_group": "Cmme", "property": "electric field gradients and quadrupole couplings", "method": {"name": "r²SCAN+rVV10", "program": "dft", "known_error": "These runs use's own PAW data, which differ from the ground state's."}, "notes": ["The gradients are for atoms at rest. Vzz is the tensor's principal value of largest size. A coupling is the size of eQVzz/h, for the isotope's tabulated quadrupole moment Q (Stone, IAEA, INDC(NDS)-0833, 2021).", "Spin–orbit coupling is left out, which can move the gradients at and beside Hg and Au. In our tests it moved some heavy elements' by next to nothing, and Bi's in Bi₂Se₃ by over half.", "We haven't compared a gradient at Hg with measurement, so the known error doesn't cover it.", "The remaining notes are on the crystal's structure and ground state.", "The gap in r²SCAN+rVV10 is typically 20 to 30% too narrow, by our tests."], "caution": "Some of these results are doubtful; see the notes after them.", "structure": {"cell": {"a": 6.727, "b": 13.85, "c": 6.566}, "sites": [["Cs", "4g", 0, 0.25, 0.265], ["Hg", "4a", 0.25, 0, 0], ["Au", "4d", 0, 0, 0.5], ["Se", "8m", 0, 0.114, 0.7799]], "relaxed_in": "r²SCAN+rVV10", "starting_structure": "a calculated one, made by putting other elements into a structure from the Materials Project or the Crystallography Open Database and relaxing it with the learned potential PET-OMat"}, "values": {"sites": {"Cs": {"Vzz_1e21_V_per_m2": -1.27, "asymmetry": 0.29, "isotope": "133Cs", "quadrupole_coupling_size_MHz": 0.105, "highest_NQR_line_MHz": 0.022}, "Hg": {"Vzz_1e21_V_per_m2": 6.19, "asymmetry": 0.26, "isotope": "201Hg", "quadrupole_coupling_size_MHz": 57.9, "highest_NQR_line_MHz": 29.3}, "Au": {"Vzz_1e21_V_per_m2": -48.5, "asymmetry": 0.37, "Vzz_axis": "towards a neighbouring Se", "isotope": "197Au", "quadrupole_coupling_size_MHz": 642, "highest_NQR_line_MHz": 328}, "Se": {"Vzz_1e21_V_per_m2": 4.94, "asymmetry": 0.96}}}, "ground_state": {"method": "r²SCAN+rVV10", "program": "dft", "energy_above_hull_meV_per_atom": 1, "magnetic_order": "none"}, "notes_on_the_results": {"notes": ["By Löwdin's projections in the DFT code, Au's d orbitals hold 9.70 electrons, and dxy + dx²−y² − (dxz + dyz)/2 − dz² is +0.21, with z along the axis of Vzz. These counts move charge from anions to cations, so they compare only between sites with like neighbours, and to about 0.03 electron. A positive imbalance makes Vzz more positive, but uneven p orbitals, which aren't counted, often outweigh it.", "The gradient at Au is less sure than the known error says. Those of linear gold(I) were 11 to 38% too small, and those of square-planar gold(III) up to 1.9 mm/s off, most of all where the measured one is near zero.", "Where the asymmetry is near 1, Vzz's sign and axis say little."]}, "run_times": {"this_property": ["r²SCAN+rVV10 single point with electric field gradients (10 atoms, 128 k-points): 17 s on 4 vCPUs (Intel Xeon).", "r²SCAN+rVV10 single point (10 atoms, 128 k-points): 55 s on 4 vCPUs (Intel Xeon).", "Together these used 4.8 vCPU-minutes."]}}